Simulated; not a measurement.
{"formula": "AgCoO2", "space_group": "R-3m", "property": "Bader charges", "method": {"name": "r²SCAN+U (U = 2.3 eV on Co), with Bader's analysis of the density", "program": "our DFT code", "known_error": "In our tests on over 100 crystals, our DFT code's and VASP's mean charges of an element differed by 0.01 e in the median, and by about 0.3 e at most, in perchlorates, where our DFT code's match a calculation with all the electrons."}, "notes": ["A Bader charge is not an oxidation state: in a salt it's usually smaller, and in an alloy it also counts how the atoms share the space.", "Our own script averages the atoms' charges, and gives any maximum of the density on a bond between two like atoms of a non-metal or metalloid to those atoms.", "The remaining notes are on the crystal's structure and ground state.", "r²SCAN+U puts Cu's and Ag's filled d levels too high, so such a compound's gap is typically 0.8 to 1.5 eV too narrow, and can close."], "structure": {"cell": {"a": 2.867, "c": 18.382}, "sites": [["Ag", "3a", 0, 0, 0], ["Co", "3b", 0, 0, 0.5], ["O", "6c", 0, 0, 0.1144]], "relaxed_in": "r²SCAN+U (U = 2.3 eV on Co)", "starting_structure": "a calculated one from the Alexandria database"}, "values": {"mean_charges_e": {"Ag": 0.52, "Co": 1.51, "O": -1.02}, "mean_basin_volumes_Å3": {"Ag": 16.5, "Co": 7.2, "O": 9.9}}, "ground_state": {"method": "r²SCAN+U", "program": "our DFT code", "energy_above_hull_meV_per_atom": 0, "magnetic_order": "none"}, "run_times": {"this_property": ["Our DFT code, r²SCAN+U single point with Bader charges (4 atoms, 1,024 k-points): 9 s on 4 vCPUs (AMD EPYC)."]}}